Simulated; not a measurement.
{"title": "Co-reactant's ligand exchange, on hydroxylated monoclinic HfO₂(-111), with 2.3 terminal OH and 2.3 bridging OH per nm²: first InMe₃ binds at O–H and loses Me as CH₄; and in this step H₂O replaces the grafted group's Me with OH, releasing CH₄", "sort": "co-reactant's ligand exchange", "process": "Steps of this sort occur in a co-reactant's half-cycle of atomic layer deposition. These molecules and this surface are one of many combinations that were calculated for comparison, and need not be a working process.", "equation": "O–InMe₂* + H₂O → O–InMe(OH)* + CH₄", "notation": "A star marks what is bound to the surface. The atoms before a grafted atom count the surface's hydrogens that its ligands have taken, and it may be bonded to more. Me is methyl.", "surface": "hydroxylated monoclinic HfO₂(-111), with 2.3 terminal OH and 2.3 bridging OH per nm², carrying the product of O–H* + InMe₃ → O–InMe₂* + CH₄. Its In atom is bonded to one O and one OH of the face's own", "molecules": ["InMe₃, trimethylindium (TMIn)", "H₂O, water", "CH₄, methane"], "series": [{"series": "on several surfaces: first InMe₃ binds at X–H and loses Me as CH₄; and in this step H₂O replaces the grafted group's Me with OH, releasing CH₄", "what_changes": "the surface", "here": "hydroxylated monoclinic HfO₂(-111), with 2.3 terminal OH and 2.3 bridging OH per nm²"}, {"series": "on hydroxylated monoclinic HfO₂(-111), with 2.3 terminal OH and 2.3 bridging OH per nm²: first MMe₃ binds at O–H and loses Me as CH₄; and in this step H₂O replaces the grafted group's Me with OH, releasing CH₄", "what_changes": "the central atom M", "here": "In"}], "method": {"slab": "The slab was cut from the bulk crystal, with 3 trilayers, of which the lowest is held. Water was split on it, at places that were sought with the learned potential PET-MAD and ranked in r²SCAN+rVV10. Its back has the same ending, which is held too. The cell has r²SCAN+rVV10's own lattice constants. A terminal OH can lean over to bridge two Hf at almost no change of energy, so an adsorbate can move it. On the like face of ZrO₂ every OH is bridging. For this record DFT relaxed all but the 45 held atoms of the slab's 134 (Hf₃₆InC₂H₁₇O₇₈), in a periodic cell of 11.87 by 12.09 Å at 114° (1.31 nm²) that is 27.5 Å high. Any DFT that went into making the slab beforehand, as for its lattice constants, was done in our DFT code, another plane-wave PAW code.", "dft": "Plane-wave PAW DFT in VASP 6.6.1, with a cutoff of 500 eV, the Γ point alone, Gaussian smearing of 0.01 eV and a dipole correction. Each gas is one molecule in a box, at the same cutoff. The PAW datasets are VASP's C_GW_new, H_GW, Hf_sv_GW, In_d and O_GW_new, whose projectors are applied in real space on slabs. Structures were converged on r²SCAN+rVV10's own forces, to 0.03 eV/Å unless a doubt says otherwise, by our optimiser, in which a learned potential only chooses the next point. Each energy is then a single point from a fresh start, with its total moment held at a whole number. Where a closed shell on a slab had orbitals that polarise easily, or a narrow gap, a start with opposed moments was tried too, and a triplet if that won, if the gap was narrow or, in r²SCAN+rVV10, if one atom had filled and empty levels close together. A molecule with a small gap was tried at other total moments. Other methods began from r²SCAN+rVV10's moments, and on a slab kept an open shell's total. The lowest state is given, and that search can miss a lower one. The values in HSE06-D3(BJ), rev-vdW-DF2 and RPBE are such single points on r²SCAN+rVV10's structures, and not those methods' own minima or saddles. RPBE has no dispersion term, so can put a state that dispersion binds, as it does a large adsorbed molecule, far too high. Short launches in RPBE start each run, seed its spins, and print the charges of r²SCAN+rVV10's orbitals, which they then hold still. Their energies and forces, of which VASP can warn, aren't used.", "search": "Paths were searched with the potential PET-MAD (PET-MAD-S 1.6, learned from r²SCAN without spin), with D3(BJ) added. From 4 choices of reacting atoms it relaxed 224 poses with the bonds half made, tried to climb from 32 of them to saddles, and drove the bonds from 20 other starts, and found 42 paths, repeats included. The choices were of these sorts: at the grafted In, with the molecule's hydrogen going straight to the Me; at the grafted In, with the molecule's proton passed on by an OH bonded to one Hf and one In. A second learned potential made 179 further searches for saddles and relaxed 200 poses of the adsorbed gas. 8 of the lowest paths were then tried in DFT. The record gives one that runs downhill from the gas if there is one, and otherwise the lowest, preferring those without side reactions. Each saddle has a negative curvature in DFT, and was followed down on both sides. A lower path, or another reaction altogether, may exist. Any barrier between the gas and the path's start wasn't searched for in DFT.", "zero_point_terms": "They are harmonic, from the vibrations of 15 atoms at and around the reacting bonds, with all the others held. Each is for r²SCAN+rVV10's own states, and needn't suit a method whose value is between others. DFT's are from central differences of 0.03 Å, which soften the turning of an X–H, so that a free H₂'s or HF's reads up to about 200i cm⁻¹. "}, "known_errors": ["This sort of step missed our check against measurements. Against 4 measured apparent activation energies, of silanes with silica's OH and of water with Al–CH₃, with zero-point terms added, r²SCAN+rVV10 was off by 0.27 eV on average (31% of their mean size), and too low in 2. On the same structures the error was 0.26 eV (30%) in HSE06-D3(BJ), 0.28 eV (33%) in rev-vdW-DF2, 0.48 eV (56%) in RPBE. Of 5 differences over 0.3 eV between those cases, r²SCAN+rVV10 had the right sign in 3, and was off by 0.45 eV (55%) on average. One reference was measured in supercritical CO₂, and one is our slope through two measured rates. No barrier of a metal precursor, or on a nitride, was checked. As a rough test of energies, one molecule's ligand exchanges in r²SCAN+rVV10 released this share of a whole cycle's measured heat, which includes the film's condensation: 72% for Al₂O₃. These checks, and any counts of repeated searches, are from calculations in our DFT code, another code. On our DFT code's structures for 81 cases, VASP's barriers and energies differed from that code's by a mean 0.016 eV in r²SCAN+rVV10 (1.4% of their mean size), by 0.009 eV or less in HSE06-D3(BJ) and RPBE (under 1%), and by 0.031 eV in rev-vdW-DF2 (3%). In the 38 quickest of 64 cases that were repeated whole, r²SCAN+rVV10's values differed by a median 0.013 eV (1%). But three of those searches ended with another path or site, and had values up to fourfold, or 1.5 eV, apart.", "In 97 random steps of this kind, searched with one potential, a second search with twice the tries found a path more than 0.1 eV lower, or one with no barrier, in 16, where barriers averaged 0.9 eV. Three slower ones hadn't ended, and neither search can find a mechanism that wasn't among its routes.", "In our DFT code, a finer k-mesh moved barriers and reaction energies by under 0.01 eV on average (under 1%), and by 0.17 eV at most.", "Energies are electronic ones, extrapolated to no smearing, with no zero-point, thermal or entropy terms and no spin–orbit coupling. They hold for this slab and coverage, and the slab's size wasn't varied for this case."], "doubts": ["Some of these results are doubtful; see the notes after them."], "reacting_bonds": {"site_and_mechanism": "at the grafted In, with the molecule's hydrogen going straight to the Me", "bonds_to_form": ["H136–C127", "In126–O135"], "bonds_to_break": ["O135–H136", "In126–C127"]}, "outcome": "One saddle was found on the path.", "values": [{"quantity": "barrier", "definition": "The energy of the saddle less that of the adsorbed complex. The path itself starts 0.60 eV above the latter, and no barrier between those two was calculated.", "eV": {"r²SCAN+rVV10": 1.17, "HSE06-D3(BJ)": 1.26, "rev-vdW-DF2": 1.18, "RPBE": 1.13}, "agreement": "The slab's 3 methods with dispersion span 0.09 eV, or 8% of r²SCAN+rVV10's value.", "zero_point_term_to_add_eV": {"r²SCAN+rVV10": -0.11}}, {"quantity": "saddle's energy from the gas", "definition": "The energy of the saddle less that of the reactants apart. It's negative where the saddle lies below the gas's level.", "eV": {"r²SCAN+rVV10": -0.25, "HSE06-D3(BJ)": -0.05, "rev-vdW-DF2": -0.08, "RPBE": 0.44}, "agreement": "The slab's 3 methods with dispersion agree on the sign, and span 0.20 eV, or 80% of r²SCAN+rVV10's value. RPBE, without dispersion, has the opposite sign to r²SCAN+rVV10.", "zero_point_term_to_add_eV": {"r²SCAN+rVV10": 0.0}}, {"quantity": "reverse barrier", "definition": "The energy of the saddle less that of the path's end.", "eV": {"r²SCAN+rVV10": 1.73, "HSE06-D3(BJ)": 1.74, "rev-vdW-DF2": 1.68, "RPBE": 1.66}, "agreement": "The slab's 3 methods with dispersion span 0.06 eV, or 3% of r²SCAN+rVV10's value.", "zero_point_term_to_add_eV": {"r²SCAN+rVV10": -0.11}}, {"quantity": "adsorption energy", "definition": "The energy of the adsorbed complex less that of the reactants apart. It's negative where the gas binds, before it reacts. Only places near the reacting sites were searched.", "eV": {"r²SCAN+rVV10": -1.42, "HSE06-D3(BJ)": -1.31, "rev-vdW-DF2": -1.26, "RPBE": -0.69}, "agreement": "The slab's 3 methods with dispersion agree on the sign, and span 0.16 eV, or 11% of r²SCAN+rVV10's value. RPBE, without dispersion, has the same sign as r²SCAN+rVV10.", "zero_point_term_to_add_eV": {"r²SCAN+rVV10": 0.11}}, {"quantity": "reaction energy", "definition": "The energy of the products apart less that of the reactants apart. It's negative where the step releases energy. The surface after was relaxed from this path's end, and may not be in its lowest form.", "eV": {"r²SCAN+rVV10": -1.68, "HSE06-D3(BJ)": -1.48, "rev-vdW-DF2": -1.53, "RPBE": -1.44}, "agreement": "The slab's 3 methods with dispersion agree on the sign, and span 0.20 eV, or 12% of r²SCAN+rVV10's value. RPBE, without dispersion, has the same sign as r²SCAN+rVV10.", "zero_point_term_to_add_eV": {"r²SCAN+rVV10": 0.07}}, {"quantity": "reaction energy before anything leaves", "definition": "The energy of the path's end less that of the reactants apart.", "eV": {"r²SCAN+rVV10": -1.99, "HSE06-D3(BJ)": -1.79, "rev-vdW-DF2": -1.76, "RPBE": -1.22}, "agreement": "The slab's 3 methods with dispersion agree on the sign, and span 0.23 eV, or 12% of r²SCAN+rVV10's value. RPBE, without dispersion, has the same sign as r²SCAN+rVV10.", "zero_point_term_to_add_eV": {"r²SCAN+rVV10": 0.1}}, {"quantity": "desorption energy of what leaves", "definition": "The energy of the products apart less that of the path's end. It includes the surface's relaxation afterwards, and no barrier to it was searched for.", "eV": {"r²SCAN+rVV10": 0.3, "HSE06-D3(BJ)": 0.31, "rev-vdW-DF2": 0.22, "RPBE": -0.22}, "agreement": "The slab's 3 methods with dispersion agree on the sign, and span 0.09 eV, or 30% of r²SCAN+rVV10's value. RPBE, without dispersion, has the opposite sign to r²SCAN+rVV10.", "zero_point_term_to_add_eV": {"r²SCAN+rVV10": -0.03}}], "rate_constants": {"about": "log₁₀ of rates in s⁻¹ over one saddle at one site, by harmonic transition-state theory. Each takes its method's energies, and r²SCAN+rVV10's quantum vibrations of the atoms that the zero-point terms cover, with those under 50 cm⁻¹ raised to that. The spread is that of the methods with dispersion. It isn't the whole error, since tunnelling, other paths, anharmonic motion and the other atoms' entropy are left out. None is given where a barrier is too low for the theory, or from a molecule that the method binds by under 3kT. They haven't been checked against measurements, and aren't rates of growth or etching.", "tables": [{"of": "From the gas over the saddle. It's for a free site and an ideal gas at 1 Torr, and holds while adsorbed molecules mostly desorb again. None is given where they would mostly fill the site.", "rates": [{"celsius": 300, "log10_per_second": {"r²SCAN+rVV10": null, "HSE06-D3(BJ)": null, "rev-vdW-DF2": 2.7, "RPBE": -1.9}}, {"celsius": 400, "log10_per_second": {"r²SCAN+rVV10": 3.8, "HSE06-D3(BJ)": 2.3, "rev-vdW-DF2": 2.5, "RPBE": -1.4}, "spread_in_decades": 1.5}]}, {"of": "From the adsorbed complex over the saddle. The molecule can desorb instead, so this doesn't rank gases by how readily they react.", "rates": [{"celsius": 100, "log10_per_second": {"r²SCAN+rVV10": -2.2, "HSE06-D3(BJ)": -3.4, "rev-vdW-DF2": -2.2, "RPBE": -1.6}, "spread_in_decades": 1.2}, {"celsius": 200, "log10_per_second": {"r²SCAN+rVV10": 0.9, "HSE06-D3(BJ)": -0.1, "rev-vdW-DF2": 0.8, "RPBE": 1.4}, "spread_in_decades": 1.0}, {"celsius": 300, "log10_per_second": {"r²SCAN+rVV10": 2.9, "HSE06-D3(BJ)": 2.1, "rev-vdW-DF2": 2.8, "RPBE": 3.3}, "spread_in_decades": 0.8}, {"celsius": 400, "log10_per_second": {"r²SCAN+rVV10": 4.3, "HSE06-D3(BJ)": 3.6, "rev-vdW-DF2": 4.2, "RPBE": 4.6}, "spread_in_decades": 0.7}]}, {"of": "Backwards from the path's end over the saddle. The molecule can desorb instead, so this doesn't rank gases by how readily they react.", "rates": [{"celsius": 100, "log10_per_second": {"r²SCAN+rVV10": -10.4, "HSE06-D3(BJ)": -10.4, "rev-vdW-DF2": -9.6, "RPBE": null}, "spread_in_decades": 0.8}, {"celsius": 200, "log10_per_second": {"r²SCAN+rVV10": -5.8, "HSE06-D3(BJ)": -5.8, "rev-vdW-DF2": -5.2, "RPBE": null}, "spread_in_decades": 0.6}, {"celsius": 300, "log10_per_second": {"r²SCAN+rVV10": -2.8, "HSE06-D3(BJ)": -2.9, "rev-vdW-DF2": -2.3, "RPBE": null}, "spread_in_decades": 0.6}, {"celsius": 400, "log10_per_second": {"r²SCAN+rVV10": -0.7, "HSE06-D3(BJ)": -0.7, "rev-vdW-DF2": -0.3, "RPBE": null}, "spread_in_decades": 0.4}]}]}, "notes": ["A separate search over sites and conformers found no product of this equation alone that lies more than 0.05 eV below this path's.", "HSE06-D3(BJ)'s exact exchange is on VASP's coarser grid (PRECFOCK = Fast). "], "states": {"about": "All of these are r²SCAN+rVV10's, unless a key names another method. An atom's number is its place in the cell, and a bonded neighbour is any atom within about 1.3 times the sum of the covalent radii, which at a saddle can be a mere contact. Energies count from the surface before the step, with any arriving gas far away. An imaginary wavenumber is from DFT's curvature along a direction that the optimiser's model gave, so its size is roughly a lower limit. Stiff vibrations are the harmonic ones above 1300 cm⁻¹, of the atoms around the reacting bonds alone. A slab's gap and edges are those of the whole thin slab at its k-points, surface states and underside included, so they aren't the material's own. Where a molecule has no bound empty level, its LUMO is a state of its box. The dipole is the whole cell's, and is positive where its positive end is on top. Bader's charges are from VASP's smooth valence density, in basins that critic2 found, and in tests lay up to 0.23 e from those of our DFT code (about 6% of Si's, and 10% of H's). ", "in_order": [{"state": "the surface before the step", "is": "a minimum", "lengths_Å": {"In126–C127": 2.16}, "bonded_neighbours_Å": {"In126": "O115 2.14, O120 2.21, C131 2.15, C127 2.16", "C127": "H130 1.09, H128 1.09, H129 1.10, In126 2.16"}, "bader_charges_e": {"In126": 1.44, "C127": -0.4}, "gap_eV": {"r²SCAN+rVV10": 4.55, "HSE06-D3(BJ)": 5.43}, "band_edges_from_the_vacuum_eV": {"r²SCAN+rVV10": {"highest_filled": -6.46, "lowest_empty": -1.91}, "HSE06-D3(BJ)": {"highest_filled": -7.0, "lowest_empty": -1.57}}, "dipole_e_Å": 0.2}, {"state": "the arriving gas", "is": "a molecule of H₂O", "lengths_Å": {"O135–H136": 0.96}, "stiff_vibrations_per_cm": [1629, 3778, 3882], "bonded_neighbours_Å": {"O135": "H136 0.96, H137 0.96", "H136": "O135 0.96"}, "bader_charges_e": {"O135": -1.25, "H136": 0.62}, "homo_lumo_gap_eV": {"r²SCAN+rVV10": 7.19, "HSE06-D3(BJ)": 7.95}}, {"state": "the adsorbed complex", "is": "a minimum off the path, the lowest that was found with the gas whole, which may lie at another site", "energy_eV": -1.42, "lengths_Å": {"O135–H136": 0.97, "O135–Hf102": 2.28, "H137–O121": 1.64}, "bonded_neighbours_Å": {"Hf102": "O81 2.05, O104 2.12, O114 2.13, O96 2.15, O110 2.16, O90 2.23, O135 2.28", "O121": "H124 0.96, Hf98 2.09", "O135": "H136 0.97, H137 1.01, Hf102 2.28", "H136": "O135 0.97", "H137": "O135 1.01"}, "bader_charges_e": {"Hf102": 2.67, "O121": -1.32, "O135": -1.33, "H136": 0.66, "H137": 0.68, "sum over the atoms from the gas": 0.02}, "gap_eV": {"r²SCAN+rVV10": 4.57, "HSE06-D3(BJ)": 5.44}, "dipole_e_Å": 0.24, "other_bonds_since_the_reactants": "Hf102–O135 formed"}, {"state": "the path's start", "is": "a minimum", "energy_eV": -0.82, "lengths_Å": {"H136–C127": 2.03, "In126–O135": 3.48, "O135–H136": 0.97, "In126–C127": 2.19}, "other_bonds_since_the_reactants": "Hf108–O135 formed"}, {"state": "the saddle", "is": "a saddle", "energy_eV": -0.25, "lengths_Å": {"H136–C127": 1.36, "In126–O135": 3.13, "O135–H136": 1.29, "In126–C127": 2.38}, "angles_deg": {"O135–H136–C127": 167, "In126–C127–H136": 71, "H136–O135–In126": 41, "C127–In126–O135": 55}, "imaginary_wavenumber_per_cm": 1085, "bonded_neighbours_Å": {"In126": "O115 2.04, O120 2.13, C131 2.14, C127 2.38", "C127": "H128 1.09, H129 1.10, H130 1.10, H136 1.36, In126 2.38", "O135": "H137 0.97, Hf108 2.14", "H136": "C127 1.36"}, "bader_charges_e": {"In126": 1.57, "C127": -0.43, "O135": -1.26, "H136": 0.42}, "gap_eV": {"r²SCAN+rVV10": 4.72, "HSE06-D3(BJ)": 5.67}, "dipole_e_Å": 0.49, "other_bonds_since_the_reactants": "Hf108–O135 formed"}, {"state": "the path's end", "is": "a minimum", "energy_eV": -1.99, "lengths_Å": {"H136–C127": 1.09, "In126–O135": 2.13, "O135–H136": 3.16, "In126–C127": 3.92}, "bonded_neighbours_Å": {"In126": "O115 2.03, O135 2.13, O120 2.15, C131 2.13", "C127": "H129 1.09, H128 1.09, H136 1.09, H130 1.09", "O135": "H137 0.96, In126 2.13, Hf108 2.18", "H136": "C127 1.09"}, "bader_charges_e": {"In126": 1.64, "C127": -0.03, "O135": -1.31, "H136": 0.02}, "gap_eV": {"r²SCAN+rVV10": 4.75, "HSE06-D3(BJ)": 5.72}, "dipole_e_Å": 0.53, "other_bonds_since_the_reactants": "Hf108–O135 formed"}, {"state": "the surface after the step", "is": "a minimum", "lengths_Å": {"In126–O135": 2.13}, "stiff_vibrations_per_cm": [1446, 1447, 3047, 3146, 3149, 3723, 3767], "bonded_neighbours_Å": {"In126": "O115 2.03, O135 2.13, O120 2.15, C131 2.13", "O135": "H137 0.96, In126 2.13, Hf108 2.18"}, "bader_charges_e": {"In126": 1.64, "O135": -1.31}, "gap_eV": {"r²SCAN+rVV10": 4.75, "HSE06-D3(BJ)": 5.71}, "band_edges_from_the_vacuum_eV": {"r²SCAN+rVV10": {"highest_filled": -6.33, "lowest_empty": -1.58}, "HSE06-D3(BJ)": {"highest_filled": -7.05, "lowest_empty": -1.34}}, "dipole_e_Å": 0.5, "other_bonds_since_the_reactants": "Hf108–O135 formed"}, {"state": "the leaving gas", "is": "a molecule of CH₄", "lengths_Å": {"H136–C127": 1.09}, "bonded_neighbours_Å": {"C127": "H129 1.09, H130 1.09, H128 1.09, H136 1.09", "H136": "C127 1.09"}, "bader_charges_e": {"C127": 0.05, "H136": -0.04}, "homo_lumo_gap_eV": {"r²SCAN+rVV10": 9.67, "HSE06-D3(BJ)": 10.15}}]}, "structures": {"about": "Positions in Å of the reacting groups and the atoms that hold them, with the vacuum along +z. The slab is periodic in its plane, so two bonded atoms may be printed a cell apart. The minima and saddles are r²SCAN+rVV10's.", "the path's start": "Hf108 5.02 7.19 15.13; O115 6.69 6.35 16.09; O120 8.22 9.00 16.85; In126 7.47 7.23 17.88; C127 5.91 8.23 19.04; H128 5.26 7.60 19.66; H129 5.30 8.91 18.44; H130 6.48 8.85 19.74; C131 9.20 6.19 18.63; O135 4.08 6.84 17.18; H136 4.59 7.16 17.95; H137 4.19 5.87 17.07", "the saddle": "Hf108 4.98 7.18 15.18; O115 6.74 6.32 16.07; O120 8.24 8.95 16.87; In126 7.47 7.17 17.77; C127 5.81 8.34 19.01; H128 5.83 7.83 19.98; H129 4.88 8.91 18.96; H130 6.59 9.11 18.99; C131 8.79 6.17 19.13; O135 4.39 7.02 17.23; H136 5.21 7.60 18.04; H137 4.45 6.07 17.39", "the path's end": "Hf108 4.99 7.14 15.18; O115 6.76 6.25 16.03; O120 8.08 8.90 16.87; In126 7.02 7.26 17.77; C127 5.44 10.83 18.11; H128 5.57 10.23 19.01; H129 5.46 11.89 18.36; H130 6.27 10.62 17.43; C131 7.76 6.87 19.73; O135 4.95 7.47 17.34; H136 4.47 10.58 17.66; H137 4.44 8.28 17.52"}, "notes_on_the_results": {"doubts": ["The path's start lies 0.60 eV above the adsorbed complex. No path up to it was converged, so a higher saddle may lie there. Or a much easier way may start from that complex.", "Another proposed path, which might be lower, came to nothing in DFT. A fragment took another site first.", "In the adsorbed complex, from which the barrier counts, the gas is bonded to Hf102 and not to the reacting site. By the saddle that hold has given way to Hf108–O135, and the value includes that change."]}, "run_times": ["search for the lowest product with the learned potential PET-MAD and D3(BJ), 2 runs (137 to 139 atoms): 647 to 735 s each on 16 vCPUs (AMD EPYC).", "first guesses at the step's saddles with the learned potential PET-MAD and D3(BJ), 2 runs (137 to 139 atoms): 629 to 751 s each on 16 vCPUs (AMD EPYC).", "relaxations with a learned potential, and not DFT, 3 runs (132 to 137 atoms): 66 to 92 s each on one shared H100.", "checks of the proposed structures with the learned potential PET-MAD and D3(BJ), 3 runs (137 to 139 atoms): 79 to 371 s each on 8 vCPUs (AMD EPYC, Intel Xeon).", "r²SCAN+rVV10 relaxation in VASP, with the learned potential PET-MAD choosing the steps (126 atoms): 1,140 s on 16 vCPUs (Intel Xeon).", "r²SCAN+rVV10 single point in VASP, after a rough start in RPBE, 18 runs (126 to 137 atoms): 373 to 765 s each on 32 vCPUs (AMD EPYC, Intel Xeon).", "r²SCAN+rVV10 relaxation of a molecule in VASP, with the learned potential PET-MAD choosing the steps, 4 runs (3 to 13 atoms): 79 to 1,842 s each on 8 vCPUs (AMD EPYC, Intel Xeon).", "r²SCAN+rVV10 single point of a molecule in VASP, after a rough start in RPBE, 4 runs (3 to 13 atoms): 86 to 201 s each on 8 vCPUs (AMD EPYC, Intel Xeon).", "r²SCAN+rVV10 relaxation in VASP, with the learned potential PET-MAD choosing the steps, 14 runs (132 to 137 atoms): 502 to 1,238 s each on 32 vCPUs (AMD EPYC, Intel Xeon).", "relaxations with the learned potential PET-MAD and D3(BJ), 2 runs (132 to 134 atoms): 151 to 174 s each on 16 vCPUs (Intel Xeon).", "search for the step's paths with the learned potential PET-MAD and D3(BJ) (137 atoms): 9,399 s on 16 vCPUs (AMD EPYC).", "searches for saddles and their ends with a learned potential, and not DFT, 3 runs (137 atoms): 32 to 433 s each on one shared H100.", "turning groups about their bonds, with no energies: 3 s on 4 vCPUs (AMD EPYC).", "r²SCAN+rVV10 search for saddles and their ends in VASP, with the learned potential PET-MAD choosing the steps (137 atoms): 64,948 s on 32 vCPUs (AMD EPYC).", "rev-vdW-DF2 single point of a molecule in VASP, after a rough start in RPBE, 2 runs (3 to 5 atoms): 31 to 36 s each on 8 vCPUs (AMD EPYC, Intel Xeon).", "RPBE single point of a molecule in VASP, after a rough start in RPBE, 2 runs (3 to 5 atoms): 17 to 18 s each on 8 vCPUs (AMD EPYC, Intel Xeon).", "HSE06-D3(BJ) single point of a molecule in VASP, after a rough start in RPBE, 2 runs (3 to 5 atoms): 24 to 25 s each on 8 vCPUs (AMD EPYC, Intel Xeon).", "rev-vdW-DF2 single point in VASP, after a rough start in RPBE, 5 runs (132 to 137 atoms): 425 to 592 s each on 16 vCPUs (AMD EPYC, Intel Xeon).", "RPBE single point in VASP, after a rough start in RPBE, 5 runs (132 to 137 atoms): 296 to 541 s each on 16 vCPUs (AMD EPYC, Intel Xeon).", "HSE06-D3(BJ) single point in VASP, after a rough start in RPBE, 5 runs (132 to 137 atoms): 1,284 to 2,377 s each on 32 vCPUs (AMD EPYC, Intel Xeon).", "r²SCAN+rVV10 force constants by finite differences in VASP, 5 runs (132 to 137 atoms): 7,172 to 10,326 s each on 32 vCPUs (AMD EPYC, Intel Xeon).", "r²SCAN+rVV10 force constants by finite differences in VASP, 2 runs (3 to 5 atoms): 363 to 652 s each on 8 vCPUs (AMD EPYC, Intel Xeon)."]}